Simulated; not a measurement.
{"film": "amorphous In–Zn oxide (In:Zn = 1:3)", "defect": "an oxygen vacancy", "series": "Oxygen vacancies in amorphous In–Zn oxide (In:Zn = 1:3), from site to site", "method": "Plane-wave PAW DFT in our DFT code, at the one k-point (¼, ¼, ¼) and at the film's own fixed lattice. r²SCAN found the structures, with the middle of a smooth cutoff at 330 eV in the searches and then at 540 eV. HSE06, DD-PBE0 and HISS are single points at those structures, at 510 eV. DD-PBE0 has 1/ε∞ = 0.252 of exact exchange, by the film's calculated ε∞, and HISS is a double range-separated hybrid. An even number of electrons was relaxed without spin, and then tested for a lower magnetic state in r²SCAN, but in the hybrids only at saddles with a narrow gap. \"HSE06, relaxed\" is no single point, but has each structure converged again in HSE06. At each charge DFT relaxed starting structures about the site, and for a full shell that stayed there a learned potential proposed more. The lowest form at the site was taken, which needn't be the lowest in the cell. Where hops were searched, it then settled, step by step, into any lower minimum that it reaches with its electrons kept, either over less than 0.2 eV or, if that minimum is no hop away, by a way no higher than its lowest hop. Values are for the settled form unless they say otherwise. A vacancy lies at that O site of the perfect film which is left over when all O are matched to those by the least movement, so it can move while trapped electrons stay on some of the same metals. An ionised one often settles at another site, and its main level then includes that move. Annealing, which wasn't done, would let an ionised one find lower sites and the glass close up further about it, and so raise its levels. A formation energy has the Fermi level at the conduction edge, counts O from ½O₂ and H from ½H₂ at rest, and has Kumagai and Oba's correction for a charge's images. A level (q/q′) is the Fermi level at which those charges tie. Levels are counted from the same method's conduction edge in the perfect cell, with its atoms at rest, so a negative one is in the gap and a positive one in the band. That edge is at Γ, from a 2×2×2 mesh. Electrons that spread over more than a quarter of the atoms are the band's, and give no value. Atoms' shares and charges, lengths and harmonic wavenumbers are r²SCAN's. A free energy adds the ideal gas and three modes for each atom that comes or goes, and no other change in the film's vibrations or edges. To see whether the glass itself had relaxed, each full shell's form was undone, with any missing O put back in the best of up to 25 holes. A form one hop away wasn't, and may include such a gain. It's the end of one of the lowest few hops, and others may end lower. In, Ga and Zn count as bonded to O within 2.65, 2.35 and 2.5 Å, and to H within 2.45, 2.2 and 2.25. A bond to O is broken or made if it passes that by 0.15 Å on both sides. Coordinates are in Å from the O, the vacant site, the H or the middle of two H.", "film's_making": "The film is modelled by 7 cubic, periodic and stoichiometric cells of 153 atoms, with no surface and no hydrogen of their own. A learned potential cooled each from a melt, at 30 K/ps from 1,900 to 700 K, at no pressure. Most compositions were cooled more slowly, but those like this one then tend to crystallise. 3 more of this film's cells were dropped for beginning to crystallise. r²SCAN relaxed the cells to zero pressure, though a cube keeps a shear stress of about 1 GPa, and aged them: it put a vacancy (neutral, and +2) or a proton at each O, or a hydride beside each metal atom, relaxed, undid that and relaxed again, and kept any form that was over 0.04 eV lower with no O–O or metal–metal bond. A wider search can still find lower ones. A sputtered or ALD film isn't made so, and its structure may differ.", "known_errors": "At 34 sites r²SCAN's search was repeated with twice the effort and another seed. Of their 60 forms, 49 kept their energy within 0.05 eV. Seven came out lower, by up to 0.4 eV (about 30% of r²SCAN's gap), and four higher, by up to 0.75. Forms in five compositions were relaxed again in cells eight times as large, in r²SCAN at the lower cutoff and with no new search. Some bare vacancies then gave their electrons to the band, and fell by 0.4 to 1.5 eV (30% of r²SCAN's gap or more), so the small cell can hold forms that a film wouldn't. They were all three neutral ones whose filled level lay within 0.3 eV of the conduction edge, three of 13 from there to 0.7, and seven of nine at +1 within 0.6, but none of 13 deeper forms. With electrons kept at the defect, 39 levels moved by 0.05 eV (root mean square; 4% of that gap), and 81 formation energies by 0.06, but 20 others, in which more than five atoms move over 0.5 Å, by 0.18 (15%). At the same structures, 16 r²SCAN levels differed in VASP by 0.04 eV, and 40 formation energies by 0.07 (root mean squares; 3 and 5% of the gap). From each method's conduction edge, 29 levels lay on average 0.57 eV higher in r²SCAN than in the RPA with G₀W₀'s edge, and 0.40 higher in HSE06 (19 and 14% of G₀W₀'s gap). DD-PBE0's and HISS's differed from the RPA's by 2 and 5% of it (root mean squares), though their gaps are 17% wider. Where the ionised vacancy barely stays at its site, how far it settles depends on the search. ", "lab_check": "We found no measured thermodynamic level or formation energy of this defect in an amorphous film, so those and their trends with composition are unchecked. In crystalline ZnO, each method makes the vacancy deep, with no stable +1 charge, as is observed. Its filled level's depth there was 32% (1.0 eV) less than its absorption peak's energy in HSE06, which misses our bar of 0.8 eV, and 9 to 11% less in DD-PBE0 and HISS. With no bar set, 53 neutral vacancies' filled levels in amorphous InGaZnO₄ were compared with the mean optical depths of states in two sorts of transistor, which were put down to vacancies only by comparison with DFT. On average HSE06's were 17 and 31% too shallow, DD-PBE0's 36 and 13% too deep, and HISS's within 15%. HSE06's gap of amorphous InGaZnO₄ is 21% under measured ones, and DD-PBE0's and HISS's are 8 to 9% over.", "cell": {"atoms": "In18 Zn54 O81", "side_Å": 12.36, "film's_density_g/cm³": 6.03}, "site": "cell 4, site 144 (Zn4), an O that was chosen at random, apart from its cell's others", "that_O_in_the_perfect_film": {"its_metals_(and_how_many_O_each_has)": "Zn at 1.90 Å (4 O), Zn at 1.96 Å (4 O), Zn at 1.99 Å (4 O), Zn at 2.05 Å (4 O)", "Bader_charge_e": -1.28, "electron's_potential_energy_over_the_mean_at_O_eV": -0.2, "atoms_within_3.5_Å_xyz": "O 0.00 0.00 0.00; Zn -1.16 -1.19 -0.91; Zn -0.89 1.50 0.89; Zn 0.83 -1.25 1.30; Zn 1.15 0.70 -1.55; O 2.19 1.90 -0.41; O 2.28 -0.09 1.88; O -0.41 -2.87 -1.33; O -1.95 2.50 -0.62; O -1.97 -0.30 -2.57; O 2.00 -0.88 -2.43; O 0.29 2.50 2.12; Zn 1.49 -2.54 -1.50; O -2.58 1.03 1.82; O -2.98 -1.55 -0.34; O 1.79 -2.84 0.53; O 0.16 1.76 -2.93"}, "cell's_gap_eV": {"r²SCAN": 1.01, "HSE06": 2.14, "DD-PBE0": 2.85, "HISS": 3.04, "HSE06, relaxed": 2.18}, "calculated_static_permittivity_in_the_correction": 13.3, "charges": [{"charge": "+2", "starting_structures": "25, of which 11 went to another place or bonding", "film's_change": {"furthest_move": "Zn by 1.57 Å", "move_over_0.5_Å": "6 Zn, 3 O and 1 In", "bonds_broken": "2 In–O and 6 Zn–O", "bonds_made": "1 In–O and 6 Zn–O"}, "atoms_within_3.5_Å_xyz": "Zn 1.10 -1.28 1.66; Zn 1.34 0.81 -1.97; Zn -1.07 2.16 1.05; Zn -1.15 -2.38 0.14; O 2.11 1.77 -0.50; O -0.56 -1.98 1.94; O -0.37 -2.37 -1.57; O -2.32 0.91 1.82; O 2.44 -0.04 1.91; O -1.87 2.61 -0.63; Zn 1.53 -2.47 -1.55; O -2.95 -1.60 -0.25; O 1.83 -2.80 0.57; O 2.13 -0.83 -2.54; O -2.11 -0.13 -2.73; O 0.39 2.66 2.17", "formation_energy_eV": {"r²SCAN": 3.53, "HSE06": 3.79, "DD-PBE0": 4.42, "HISS": 4.77, "HSE06, relaxed": 3.83}, "of_which_the_images'_correction_in_r²SCAN_eV": 0.28, "a_lower_form_one_hop_away": {"hop": "the vacancy moves", "barrier_in_r²SCAN_eV": 0.55, "formation_energy_eV": {"r²SCAN": 2.0, "HSE06": 2.19, "DD-PBE0": 2.83, "HISS": 3.12, "HSE06, relaxed": 2.21}}}, {"charge": "+1", "starting_structures": "5, of which 1 gave electrons to the conduction band", "trapped_electrons": {"of_the_highest_filled_level": "Zn with 3 O has 22% (and gains 0.33 e), Zn with 3 O has 16% (and gains 0.28 e), Zn with 4 O has 4% (and gains 0.05 e)", "closest_of_those_metals": "Zn–Zn at 2.69 Å, against 2.98 in the perfect film"}, "film's_change": {"furthest_move": "Zn by 1.63 Å", "move_over_0.5_Å": "2 Zn and 1 O", "bonds_broken": "2 Zn–O", "bonds_made": "3 Zn–O"}, "trapped_electrons'_Kohn–Sham_level_eV": {"r²SCAN": -0.64, "HSE06": -1.24, "DD-PBE0": -1.91, "HISS": -1.81, "HSE06, relaxed": -1.15}, "formation_energy_eV": {"r²SCAN": 3.86, "HSE06": 4.0, "DD-PBE0": 4.33, "HISS": 4.77, "HSE06, relaxed": 4.01}, "of_which_the_images'_correction_in_r²SCAN_eV": 0.12}, {"charge": "0", "starting_structures": "35", "trapped_electrons": {"of_the_highest_filled_level": "Zn with 3 O has 17% (and gains 0.45 e), Zn with 3 O has 14% (and gains 0.45 e), Zn with 3 O has 10% (and gains 0.26 e)", "closest_of_those_metals": "Zn–Zn at 2.51 Å, against 2.98 in the perfect film"}, "film's_change": {"furthest_move": "Zn by 1.34 Å", "move_over_0.5_Å": "2 Zn", "bonds_broken": "2 Zn–O", "bonds_made": "2 Zn–O"}, "atoms_within_3.5_Å_xyz": "Zn -1.05 -0.96 -0.60; Zn 0.65 -1.32 1.21; Zn -0.60 0.75 1.96; Zn 1.26 0.78 -1.74; O 2.07 -0.10 1.91; O 2.15 1.83 -0.41; O -0.44 -2.59 -1.42; O -1.91 -0.17 -2.40; Zn 1.46 -2.49 -1.51; O -2.91 -1.53 -0.29; O 2.02 -0.84 -2.48; O -2.56 1.04 1.88; O 1.76 -2.82 0.52; O 0.31 2.45 2.29; O 0.13 1.83 -2.92", "trapped_electrons'_Kohn–Sham_level_eV": {"r²SCAN": -0.58, "HSE06": -1.19, "DD-PBE0": -1.86, "HISS": -1.7, "HSE06, relaxed": -1.19}, "formation_energy_eV": {"r²SCAN": 3.65, "HSE06": 3.53, "DD-PBE0": 3.55, "HISS": 3.94, "HSE06, relaxed": 3.52}, "a_lower_form_one_hop_away": {"hop": "the vacancy moves", "barrier_in_r²SCAN_eV": 1.55, "formation_energy_eV": {"r²SCAN": 3.42, "HSE06": 3.21, "DD-PBE0": 3.24, "HISS": 3.65, "HSE06, relaxed": 3.22}}}], "level_(+2/0)_from_the_conduction_edge_eV": {"r²SCAN": 0.06, "HSE06": -0.13, "DD-PBE0": -0.44, "HISS": -0.42, "HSE06, relaxed": -0.15}, "that_level_with_the_lower_forms_one_hop_away_eV": {"r²SCAN": 0.71, "HSE06": 0.51, "DD-PBE0": 0.2, "HISS": 0.26, "HSE06, relaxed": 0.5}, "stable_charge_at_the_conduction_edge,_before_any_hop": {"r²SCAN": "+2", "HSE06": "0", "DD-PBE0": "0", "HISS": "0", "HSE06, relaxed": "0"}, "those_methods_agree_on_it": false, "levels_with_every_charge_at_the_chosen_site_eV": {"(+2/+1)": {"r²SCAN": 0.33, "HSE06": 0.21, "DD-PBE0": -0.09, "HISS": 0.0, "HSE06, relaxed": 0.18}, "(+1/0)": {"r²SCAN": -0.21, "HSE06": -0.46, "DD-PBE0": -0.78, "HISS": -0.83, "HSE06, relaxed": -0.48}}, "correlation_energy_U_there,_the_second_electron's_level_less_the_first's_eV": {"r²SCAN": -0.54, "HSE06": -0.67, "DD-PBE0": -0.69, "HISS": -0.83, "HSE06, relaxed": -0.66}, "notes": ["At charge +2, the film doesn't go back once the defect is undone, but in r²SCAN stays 0.43 eV over where it began.", "At charge 0, the film doesn't go back once the defect is undone, but in r²SCAN stays 0.18 eV over where it began.", "In HSE06, DD-PBE0, HISS and relaxed HSE06, the other charge is the stable one after that hop."], "note_on_the_runs": "A run of rough relaxations has up to four, with the time of all and the steps of the longest.", "run_times": ["rough r²SCAN relaxations of a search, in our DFT code, 40 runs (152 to 153 atoms): 45 to 639 s each on 8 vCPUs (AMD EPYC, Intel Xeon).", "relaxations with a learned potential, and not DFT, 2 runs (152 atoms): 4 to 6 s each on one shared H100.", "r²SCAN relaxation and single point, in our DFT code, 5 runs (152 to 153 atoms): 120 to 257 s each on 8 vCPUs (AMD EPYC).", "single points in HSE06, DD-PBE0, HISS, with the search for lower states, in our DFT code, 4 runs (152 to 153 atoms): 33 to 110 s each on one H200.", "HSE06 relaxation and single point, in our DFT code, 4 runs (152 to 153 atoms): 17 to 45 s each on one H200.", "rough r²SCAN relaxations of a search, in our DFT code, 3 runs (152 atoms): 135 to 187 s each on 4 vCPUs (AMD EPYC).", "the molecule O₂ in each method, in our DFT code (2 atoms): 72 s on one H200.", "r²SCAN force constants by finite differences, in our DFT code (153 atoms): 145 s on 8 vCPUs (AMD EPYC).", "rough r²SCAN relaxations of a search, in our DFT code (153 atoms): 7 s on one H200.", "r²SCAN relaxation and single point, in our DFT code (153 atoms): 16 s on one H200.", "single points in r²SCAN, HSE06, DD-PBE0, HISS, with the search for lower states, in our DFT code (153 atoms): 109 s on one H200.", "single points in HSE06, with the search for lower states, in our DFT code (153 atoms): 31 s on one H200."]}